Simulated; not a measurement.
{"material": "amorphous SiO₂/largely crystalline HfO₂ with an oxide layer of W, at 10.9×10¹⁴ cations/cm²", "family": "thinner and thicker dipole layers between amorphous silica and largely crystalline hafnia", "design": {"dopant": "W", "codopant": null, "share": 50, "cations": 12}, "added_cations_1e14_per_cm2": {"W": 10.88}, "method": "Learned potentials made this structure. NEP89 quenched the two films, and PET-MAD relaxed them, and then, with every mass set to 25 u, melted the middle of the stack at 5000 K, held it at 3200 K for 4.5 ps, cooled it to 1400 K in 9 ps and then to 100 K, and relaxed it. r²SCAN at 500 eV (PAW, Γ point, dipole correction) then relaxed it for up to 12 steps, towards 0.12 eV/Å. Atoms tagged 0 stayed where the potentials put them, and those tagged 2 moved as one body. The undoped stacks' and crystalline oxides' values were calculated beforehand in the DFT code, with the same PAW files. A threshold shift is the vacuum step of a blank, which is the same stack with a layer of HfO₂, less this stack's. Each film's order is measured by the strongest Bragg peak of its outermost 12 cations, which is 1 in a perfect crystal. With only that many atoms, even a glass has a sizeable peak by chance. They are mostly atoms that are held during the melt, so either film can be less ordered nearer the layer. A cell counts only if a chain of bonds to oxygen joins the silica to the hafnia. By our own rule, a bond is within 1.25 times the sum of two covalent radii, or 3.1 Å for Ag, Cd, Hg, Tl, Pb, Bi and Po. This test wasn't applied to the blank's cells, or to those of the check against measurements. The blank's layer has as many cations as this one. What HSE06 adds to the blank is taken from a blank with eight.", "check_against_measurements": "At this dose the method failed its check. With La, Al and Y, mean shifts from the blank were 0.37 V off, where predicting no shift gives 0.29, though the three came out in the measured order. From the stack with no layer, which wasn't the check's zero, they were 0.20 V off. The measured values were interpolated or scaled from other doses, and the other elements and quantities are unchecked at this one. No measured shift was compared for W.", "limits": "There is no silicon channel, gate metal or fixed charge, and the layer was put at the interface by hand. The potentials have no explicit long-range electrostatics. PET-MAD's energies favour large dipoles more than r²SCAN's do, so it probably exaggerates differences between layers. The slab's free faces can set its gap. The melt's height is fixed by an assumed volume for each oxide, which the added thickness mostly repeats.", "zero_of_the_shifts": "The blank only adds HfO₂ to HfO₂, which should shift nothing, yet its vacuum step lies 0.41 ± 0.05 V from that of the stack with no layer, for an unknown cause. So the zero of these shifts is unsure by about that much, and those from the blank were mostly more negative than the measured ones. This layer's mean shift is negative from the blank and positive from the stack with no layer, so the calculation doesn't show which way it moves a threshold.", "threshold_shift_of_all_cells_V": {"mean": -0.392, "standard_error": 0.086, "cells": 108, "mean_from_the_stack_with_no_layer": 0.01}, "r2SCAN": {"vacuum_step_hafnia_less_silica_eV": 0.479, "slab_gap_eV": 1.251, "highest_filled_state_shares": {"O": 0.95, "Si": 0.0, "Hf": 0.05, "W": 0.0}, "lowest_empty_state_shares": {"O": 0.39, "Si": 0.01, "Hf": 0.01, "W": 0.59}, "threshold_shift_V": -1.932, "largest_force_left_eV_per_angstrom": 0.482, "dopants": {"W": {"effective_coordination_number": 4.29, "oxygen_bond_angstrom": 1.826, "share_of_its_oxygens_on_Si": 0.13, "share_of_its_oxygens_on_Hf": 0.43}}, "strongest_Bragg_peak_of_the_outermost": {"Hf": 1.0, "Si": 0.85}, "fewest_bonds_to_cut_to_part_the_films": 7, "Si_O_Si_bridges": 45, "oxygens_on_one_Si": 6, "O_O_bonds": 0}, "structure_from_the_learned_potentials": {"cell_angstrom": [10.5, 10.5, 33.0], "elements": "O Si O Si O O Si Si O Si O Si O O O O Si O O O O Si Si O O O Si O O O O O Si O O O O Si O O O O Si O O Si Si Si O O O Si O O Si O O O O O O Si Si O O O O O Si Si Si Si O O O O O Hf O Hf O Hf O O O O Hf O O O Hf O O O Hf Hf O O O O O Hf O O O Hf O O O O O Hf Hf Hf Hf Hf Hf O O Hf O O O O Hf Hf O Hf O O Hf O Hf O O O O Hf Hf Hf O O O O O O O W W O O O W O O O W O W O O O W O O O O O O O O O W W O W W O O W O O O W O O O O O O O O", "tags": "110001111000001110101000011001101010100010010100000011001001111111111100121211121111221212211211111221221222122112122122212212122222111122121211111111111111111111111111111111111111111111111111", "positions_angstrom": [[9.496, 5.937, 15.34], [4.707, 2.119, 12.833], [5.775, 4.204, 5.74], [0.482, 7.724, 6.384], [7.397, 4.171, 7.75], [2.945, 3.521, 10.077], [6.57, 10.466, 11.77], [4.192, 7.232, 11.85], [8.954, 3.254, 19.889], [7.151, 4.893, 6.303], [1.87, 5.605, 8.619], [2.647, 4.184, 8.629], [4.549, 8.046, 6.641], [10.038, 4.964, 7.615], [5.19, 0.77, 12.086], [6.495, 5.261, 10.661], [6.371, 6.712, 9.981], [0.224, 9.252, 5.839], [7.734, 7.562, 9.747], [6.677, 8.81, 7.754], [3.175, 2.543, 12.556], [1.114, 0.074, 6.292], [10.056, 5.0, 5.984], [2.691, 8.866, 8.544], [0.391, 0.531, 7.66], [1.03, 3.985, 11.627], [2.159, 2.876, 11.338], [0.072, 7.45, 7.959], [1.223, 1.496, 5.51], [10.397, 5.949, 10.226], [7.797, 0.993, 11.982], [8.544, 4.627, 5.479], [2.47, 8.775, 10.128], [0.797, 4.043, 5.503], [1.428, 1.469, 11.06], [3.434, 2.932, 5.795], [6.76, 9.96, 10.228], [5.918, 7.465, 7.272], [4.088, 4.281, 7.894], [10.306, 6.548, 5.501], [3.667, 1.264, 22.481], [8.363, 1.619, 7.845], [0.286, 5.98, 8.64], [8.768, 3.323, 11.742], [2.669, 10.062, 6.345], [8.554, 4.244, 13.053], [9.507, 0.617, 8.467], [7.537, 9.067, 9.1], [5.611, 6.534, 8.565], [2.092, 7.518, 6.332], [8.942, 9.605, 8.572], [4.738, 3.371, 6.697], [5.727, 7.397, 15.051], [9.525, 1.302, 9.986], [7.131, 2.637, 8.235], [1.788, 3.089, 7.757], [9.7, 5.435, 12.81], [5.706, 2.26, 7.468], [6.842, 6.506, 6.335], [7.155, 5.062, 13.137], [5.489, 7.648, 10.975], [8.348, 2.027, 10.857], [5.907, 4.862, 12.124], [4.546, 5.73, 12.402], [5.602, 3.3, 12.222], [2.949, 7.361, 10.803], [4.109, 8.254, 13.118], [3.189, 9.981, 10.989], [1.699, 10.459, 11.559], [0.425, 5.464, 11.675], [1.808, 2.898, 6.119], [3.081, 8.616, 6.979], [3.188, 7.764, 16.784], [2.028, 8.996, 27.517], [3.959, 3.52, 20.731], [5.528, 8.994, 27.513], [5.144, 7.999, 23.706], [0.222, 9.758, 22.956], [7.453, 9.056, 21.81], [3.779, 2.597, 27.079], [6.31, 0.926, 21.17], [3.864, 9.721, 23.255], [8.715, 10.001, 23.917], [9.298, 5.851, 20.868], [3.781, 4.066, 25.688], [7.28, 4.065, 25.697], [7.296, 4.59, 23.156], [2.037, 6.553, 27.461], [7.079, 10.013, 18.522], [0.278, 4.069, 25.7], [7.278, 2.592, 27.083], [0.436, 3.94, 22.369], [1.181, 9.454, 21.311], [9.028, 6.552, 27.468], [3.882, 6.36, 23.297], [10.119, 2.546, 21.392], [2.502, 9.424, 18.875], [7.832, 7.717, 17.286], [2.178, 5.41, 23.875], [2.032, 3.745, 27.509], [7.282, 1.34, 25.497], [5.372, 6.35, 19.642], [3.786, 6.594, 25.502], [0.271, 1.343, 25.502], [9.057, 5.198, 23.906], [5.531, 5.184, 25.985], [0.276, 9.315, 25.703], [7.281, 6.593, 25.506], [6.563, 4.794, 18.777], [3.777, 9.314, 25.696], [9.026, 3.744, 27.517], [0.399, 5.78, 22.996], [2.706, 2.555, 19.21], [3.78, 7.846, 27.089], [2.444, 8.054, 20.86], [0.278, 7.848, 27.096], [9.028, 5.185, 25.992], [1.944, 10.312, 23.868], [5.53, 1.301, 27.449], [7.278, 7.845, 27.093], [3.777, 1.34, 25.497], [9.823, 7.84, 22.646], [7.28, 9.312, 25.698], [5.53, 6.55, 27.462], [7.569, 0.96, 22.951], [0.277, 2.597, 27.087], [5.865, 10.366, 23.787], [5.529, 10.428, 25.98], [0.28, 6.595, 25.511], [9.026, 8.996, 27.521], [2.027, 10.432, 25.986], [5.526, 3.742, 27.509], [7.065, 8.286, 23.733], [4.219, 6.438, 21.249], [8.374, 2.766, 22.767], [2.76, 8.043, 22.974], [2.026, 1.305, 27.453], [9.027, 10.432, 25.986], [5.362, 10.052, 19.71], [2.031, 5.185, 25.987], [7.383, 6.664, 22.644], [9.024, 1.302, 27.46], [1.467, 1.754, 17.678], [5.483, 5.201, 23.872], [4.187, 9.411, 21.288], [4.988, 8.171, 19.115], [9.631, 0.702, 22.024], [0.653, 5.98, 14.458], [5.379, 8.897, 14.359], [1.252, 4.384, 14.388], [9.481, 0.132, 17.705], [7.143, 2.511, 9.855], [8.098, 4.856, 19.726], [3.93, 2.458, 17.073], [6.966, 4.502, 21.17], [6.674, 9.767, 15.72], [0.12, 9.501, 14.323], [7.329, 6.864, 19.919], [2.97, 9.442, 17.197], [9.496, 2.747, 16.82], [9.433, 8.581, 19.932], [5.88, 2.764, 22.914], [4.837, 2.163, 21.571], [6.547, 1.785, 16.77], [1.959, 4.323, 18.447], [0.969, 9.282, 10.621], [9.553, 9.16, 13.054], [1.839, 7.001, 19.005], [9.041, 5.062, 17.95], [1.46, 10.281, 13.145], [8.88, 3.56, 14.462], [1.296, 2.103, 20.376], [2.44, 5.92, 17.787], [8.727, 4.442, 16.234], [4.939, 1.933, 14.444], [4.991, 1.348, 16.24], [8.605, 7.703, 21.137], [1.004, 7.932, 14.629], [10.465, 0.951, 14.995], [7.926, 9.384, 17.022], [1.386, 6.53, 21.476], [9.343, 9.219, 15.678], [1.499, 6.011, 16.209], [0.015, 1.244, 16.783], [4.574, 10.455, 17.603], [6.58, 9.337, 12.978], [4.25, 1.276, 19.757], [1.491, 10.053, 16.358], [7.052, 4.57, 16.185], [4.16, 9.998, 15.288], [1.315, 6.415, 12.662], [4.193, 5.702, 18.043]]}, "structure_after_r2SCAN": {"cell_angstrom": [10.5, 10.5, 33.0], "elements": "O Si O Si O O Si Si O Si O Si O O O O Si O O O O Si Si O O O Si O O O O O Si O O O O Si O O O O Si O O Si Si Si O O O Si O O Si O O O O O O Si Si O O O O O Si Si Si Si O O O O O Hf O Hf O Hf O O O O Hf O O O Hf O O O Hf Hf O O O O O Hf O O O Hf O O O O O Hf Hf Hf Hf Hf Hf O O Hf O O O O Hf Hf O Hf O O Hf O Hf O O O O Hf Hf Hf O O O O O O O W W O O O W O O O W O W O O O W O O O O O O O O O W W O W W O O W O O O W O O O O O O O O", "tags": "110001111000001110101000011001101010100010010100000011001001111111111100121211121111221212211211111221221222122112122122212212122222111122121211111111111111111111111111111111111111111111111111", "positions_angstrom": [[9.644, 5.946, 15.338], [4.673, 2.133, 12.755], [5.775, 4.204, 5.74], [0.482, 7.724, 6.384], [7.397, 4.171, 7.75], [2.951, 3.56, 10.084], [6.512, 10.484, 11.744], [4.156, 7.197, 11.824], [8.712, 3.417, 19.725], [7.151, 4.893, 6.303], [1.87, 5.605, 8.619], [2.647, 4.184, 8.629], [4.549, 8.046, 6.641], [10.038, 4.964, 7.615], [5.117, 0.792, 11.976], [6.496, 5.269, 10.638], [6.362, 6.724, 9.983], [0.224, 9.252, 5.839], [7.727, 7.568, 9.751], [6.677, 8.81, 7.754], [3.124, 2.54, 12.529], [1.114, 0.074, 6.292], [10.056, 5.0, 5.984], [2.691, 8.866, 8.544], [0.391, 0.531, 7.66], [0.908, 3.854, 11.532], [2.133, 2.842, 11.282], [0.072, 7.45, 7.959], [1.223, 1.496, 5.51], [10.381, 5.931, 10.205], [7.712, 1.036, 11.98], [8.544, 4.627, 5.479], [2.465, 8.712, 10.112], [0.797, 4.043, 5.503], [1.5, 1.422, 10.883], [3.434, 2.932, 5.795], [6.75, 9.967, 10.209], [5.918, 7.465, 7.272], [4.088, 4.281, 7.894], [10.306, 6.548, 5.501], [3.548, 1.544, 22.203], [8.363, 1.619, 7.845], [0.286, 5.98, 8.64], [8.727, 3.34, 11.698], [2.669, 10.062, 6.345], [8.534, 4.269, 13.008], [9.507, 0.617, 8.467], [7.537, 9.067, 9.1], [5.611, 6.534, 8.565], [2.092, 7.518, 6.332], [8.942, 9.605, 8.572], [4.738, 3.371, 6.697], [5.601, 7.568, 15.109], [9.499, 1.293, 9.994], [7.131, 2.637, 8.235], [1.788, 3.089, 7.757], [9.661, 5.458, 12.72], [5.706, 2.26, 7.468], [6.842, 6.506, 6.335], [7.116, 5.053, 13.112], [5.458, 7.642, 10.968], [8.312, 2.028, 10.851], [5.886, 4.853, 12.086], [4.526, 5.707, 12.37], [5.555, 3.3, 12.116], [2.933, 7.287, 10.745], [3.991, 8.21, 13.075], [3.188, 9.9, 10.98], [1.693, 10.433, 11.467], [0.393, 5.367, 11.628], [1.808, 2.898, 6.119], [3.081, 8.616, 6.979], [3.241, 7.981, 16.724], [1.896, 9.276, 27.255], [3.859, 3.762, 20.373], [5.396, 9.274, 27.251], [5.025, 8.291, 23.471], [0.1, 10.013, 22.756], [7.303, 9.288, 21.446], [3.647, 2.876, 26.817], [6.217, 1.225, 20.968], [3.724, 9.995, 23.04], [8.546, 10.27, 23.64], [9.141, 6.0, 20.778], [3.649, 4.346, 25.426], [7.149, 4.345, 25.435], [7.152, 4.907, 22.873], [1.905, 6.833, 27.199], [7.015, 10.258, 18.347], [0.146, 4.349, 25.438], [7.146, 2.872, 26.821], [0.387, 4.129, 22.146], [1.062, 9.702, 21.118], [8.896, 6.832, 27.206], [3.746, 6.637, 23.1], [10.029, 2.786, 21.144], [2.408, 9.568, 18.7], [7.83, 8.042, 17.028], [2.04, 5.684, 23.612], [1.9, 4.025, 27.247], [7.151, 1.62, 25.235], [5.38, 6.517, 19.61], [3.655, 6.874, 25.24], [0.139, 1.623, 25.24], [8.911, 5.477, 23.639], [5.399, 5.463, 25.723], [0.144, 9.594, 25.441], [7.15, 6.872, 25.244], [6.551, 5.041, 18.491], [3.645, 9.594, 25.434], [8.895, 4.023, 27.255], [0.245, 5.97, 22.748], [2.675, 2.749, 18.895], [3.648, 8.125, 26.827], [2.284, 8.262, 20.659], [0.146, 8.128, 26.834], [8.897, 5.464, 25.73], [1.829, 10.596, 23.62], [5.398, 1.58, 27.187], [7.147, 8.124, 26.831], [3.646, 1.619, 25.235], [9.645, 8.112, 22.445], [7.149, 9.592, 25.436], [5.398, 6.83, 27.2], [7.434, 1.308, 22.787], [0.145, 2.876, 26.825], [5.748, 10.648, 23.513], [5.398, 10.708, 25.718], [0.149, 6.875, 25.249], [8.895, 9.276, 27.259], [1.895, 10.712, 25.724], [5.394, 4.022, 27.247], [6.936, 8.584, 23.468], [4.032, 6.692, 21.055], [8.234, 3.094, 22.464], [2.622, 8.306, 22.749], [1.895, 1.584, 27.191], [8.895, 10.712, 25.724], [5.3, 10.233, 19.615], [1.9, 5.465, 25.725], [7.2, 6.954, 22.35], [8.893, 1.581, 27.198], [1.755, 1.575, 17.315], [5.352, 5.474, 23.616], [4.063, 9.66, 21.091], [5.036, 8.344, 19.041], [9.577, 0.999, 21.847], [0.758, 5.899, 14.37], [5.196, 8.997, 14.312], [1.009, 4.215, 14.391], [9.463, 0.201, 17.424], [7.115, 2.504, 9.839], [8.008, 5.071, 19.522], [4.116, 2.689, 16.925], [6.664, 4.874, 20.884], [6.355, 10.078, 15.628], [-0.176, 9.612, 13.963], [7.354, 7.092, 19.603], [2.83, 9.65, 17.014], [9.726, 2.826, 16.756], [9.437, 8.748, 19.702], [5.734, 3.044, 22.685], [4.733, 2.442, 21.313], [6.68, 1.948, 16.664], [1.965, 4.451, 17.898], [0.964, 9.242, 10.547], [9.393, 9.467, 12.552], [1.799, 7.078, 18.731], [9.097, 5.203, 17.84], [1.386, 10.326, 13.036], [8.881, 3.584, 14.401], [1.116, 2.437, 19.908], [2.562, 6.103, 17.527], [8.818, 4.469, 16.176], [5.0, 1.965, 14.338], [5.12, 1.482, 16.16], [8.515, 7.952, 20.898], [0.426, 7.951, 14.233], [10.512, 1.1, 14.791], [7.797, 9.709, 16.818], [1.156, 6.805, 21.214], [8.931, 9.636, 15.182], [1.986, 6.203, 15.687], [0.132, 1.255, 16.554], [4.477, 10.636, 17.426], [6.465, 9.373, 12.952], [4.151, 1.452, 19.556], [1.236, 9.894, 16.167], [7.15, 4.633, 16.092], [3.904, 10.058, 15.114], [1.44, 6.179, 12.589], [4.234, 5.888, 17.992]]}, "notes_on_the_results": {"note": "This is one small cell. Its step scatters from cell to cell by 0.6 to 1.2 V, depending on the layer, so only the mean of many is a prediction. A state's shares are as the DFT code divides it among the atoms, and another division would give other shares. In 25 of the 108 cells in the mean, cutting 3 bonds or fewer would part the two films. The other 83 have a mean shift of −0.36 ± 0.10 V."}, "run_times": ["melt and quench of 2 cells with the learned potential PET-MAD, 64 runs (192 atoms): 2,823 to 6,207 s each on 4 vCPUs (AMD EPYC, Intel Xeon).", "r²SCAN relaxation, 128 runs (192 atoms): 179 to 1,510 s each on 16 vCPUs (AMD EPYC, Intel Xeon).", "HSE06 single point, 4 runs (192 atoms): 663 to 1,367 s each on 16 vCPUs (AMD EPYC, Intel Xeon)."]}